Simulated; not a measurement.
{"film": "amorphous InGaZnO₄", "defect": "an oxygen vacancy", "method": "Plane-wave PAW DFT in VASP 6.6.1, with the potentials In_d, Ga_d_GW, Zn, O and H, at 450 eV, in a periodic amorphous cell of about 72 metal atoms, made self-consistent at the one k-point (¼, ¼, ¼). Each run begins with a rough one in PBEsol, which in a charged cell gives a BRMIX warning, as it starts from neutral atoms. Every run is a single point at a structure that r²SCAN relaxed in our DFT code, in a cell that a learned potential had quenched. A defect's structure is a minimum from a search about one site. It needn't be the lowest there, nor its charge the stable one. The cell has one defect for about 100 O, and a uniform background cancels any charge. Its O are matched to the perfect film's by the least movement, which also names any vacant site, and a distance from the defect is from the nearest of that site and its H. r²SCAN and LAK are meta-GGAs, and HSE06 is a screened hybrid. A shift is a core electron's binding energy, as XPS sees it, less its element's mean in the perfect cell. An initial-state shift has no hole, and is that of the depth of r²SCAN's 1s level, for the metals too. A shift with the hole comes from the cost in total energy of taking an electron from one atom's O 1s, In 3d, Ga 2p or Zn 2p shell and out of the cell, while the valence electrons relax, without spin, and the atoms and the other core electrons are held. That cost less the 1s level's depth is set against its mean over eight O, or two atoms of that metal, drawn at random from the perfect cell, and the difference is added to the initial-state shift. A defect's cell is aligned with the perfect one on the levels of the half of the atoms that lie furthest from the defect. The atoms described are any hydroxyl's O, the nearest metal to any H on metal and, where electrons are trapped, the nearby metal or pair of metals whose spheres gain most s electrons in r²SCAN. Beside an H, those must also match the metals that hold the electrons in our DFT code. If that leaves no O or no metal, the most changed one is added, which is that within 4 Å whose 1s level the defect moves most, up or down. In, Ga and Zn count as bonded to O within 2.65, 2.35 and 2.5 Å, and to H within 2.45, 2.2 and 2.25, and H to O within 1.3.", "film's_making": "The film is modelled by 8 cubic, periodic and stoichiometric cells of 168 atoms, with no surface and no hydrogen of their own. A learned potential cooled each from a melt, at 10 K/ps from 1,900 to 700 K, at no pressure. r²SCAN relaxed the cells to zero pressure, though a cube keeps a shear stress of about 1 GPa, and aged them: it put a vacancy (neutral, and +2) or a proton at each O, or a hydride beside each metal atom, relaxed, undid that and relaxed again, and kept any form that was over 0.04 eV lower with no O–O or metal–metal bond. A wider search can still find lower ones. A sputtered or ALD film isn't made so, and its structure may differ.", "known_errors": "An initial-state shift can have the wrong sign beside a defect: in our first 450 or so defects, r²SCAN's hole added 0.4 to 1.0 eV at a hydroxyl, and took 0.3 to 1.0 eV from a metal with trapped electrons, 0.2 ± 0.1 from a hydride's metal and 0.1 ± 0.2 from an O beside a vacancy. Beside a charged defect that was alone, with no free carriers, the shifts would be roughly 0.2 eV higher for each positive charge and lower for each negative one, which can be 100% of them, and that isn't added. The few drawn atoms leave the zero of the shifts with a hole unsure by about 0.04 eV, or 8% of a shift of 0.5 eV. In five defects' cells, a cutoff of 600 eV or four k-points moved r²SCAN's shifts by at most 0.01 eV, or 2% of their mean size. Between gases, such shifts were within about 5% of those of PySCF with all electrons, though each metal had only two or three gases. No larger cell was tried, and no second code has repeated a film.", "lab_check": "Against hydroxyls' measured O 1s shifts in eight crystalline hydroxides and oxyhydroxides, r²SCAN's were 14% (0.16 eV) off on average, mostly too small, which passes our bar of 25%. LAK's and HSE06's were 12% off. In amorphous InGaZnO₄, ZnGa₂O₄ and ZnAl₂O₄, seven separations of O 1s from a metal's line, less the same in that metal's own oxide, were 92% (0.23 eV) off in r²SCAN, which misses that bar, though the sources themselves scatter by 0.1 to 0.3 eV. The shifts of metal–metal bonds in GaSe and InSe had the right sign and were 33% too small, but are too few for a test. No shift at a vacancy or a hydride was checked.", "series": "XPS shifts: oxygen vacancies in amorphous InGaZnO₄", "cell": {"name": "cell 4, site 92", "atoms_with_no_defect": "In24 Ga24 Zn24 O96", "side_Å": 12.96, "film's_density_g/cm³": 5.84}, "charge": "+2", "metals_about_the_vacant_site_in_the_perfect_film": "In2GaZn", "atoms_within_4_Å_of_the_defect_or_described_below,_by_their_numbers_in_this_cell,_xyz_in_Å": "the vacant site: 0.00 0.00 0.00; O 84: 1.82 0.86 -0.83; In 10: -1.81 -0.22 1.33; O 92: -1.67 1.59 0.18; In 16: 0.29 2.31 -0.09; Zn 53: 2.43 -0.64 0.12; Ga 35: -0.76 -1.57 -2.30; O 126: -0.50 0.42 2.86; O 162: -0.98 -2.63 -0.87; O 110: 0.98 -1.10 -2.73; O 100: 1.95 -2.37 0.66; O 153: -1.75 -0.10 -2.63; Ga 45: 1.30 0.78 -2.78; O 131: 0.37 2.35 -2.25; O 148: 1.58 2.48 1.64; O 82: 2.76 -0.31 2.10; O 146: -3.48 -0.55 -0.06; In 20: 1.50 0.98 3.11; O 75: -1.81 -1.97 2.38; In 23: -3.00 1.28 -1.60; In 14: 1.01 -3.60 -0.63", "atoms": [{"line": "O 1s of atom 92", "is": "the most changed O within 4 Å", "neighbours_(and_how_many_O_each_metal_has)": "Zn at 2.06 Å (4 O), In at 2.11 Å (5 O), In at 2.15 Å (5 O), In at 2.24 Å (6 O)", "from_the_defect_Å": 2.32, "in_the_perfect_film": "Zn at 1.91 Å (4 O), In at 2.09 Å (5 O), In at 2.18 Å (6 O), In at 2.27 Å (6 O)", "moved_from_there_Å": 0.36, "initial-state_shift_in_r²SCAN_eV": 1.08, "of_which_the_change_from_the_perfect_film_eV": 0.81, "shift_with_the_hole_eV": {"r²SCAN": 0.81, "LAK": 0.81, "HSE06": 0.86}}, {"line": "In 3d of atom 10", "is": "the most changed metal within 4 Å", "neighbours": "O at 2.05, 2.11, 2.15, 2.17 and 2.20 Å; nearest metal Zn at 3.01 Å", "from_the_defect_Å": 2.26, "in_the_perfect_film": "O at 2.09, 2.14, 2.16, 2.20, 2.27 and 2.27 Å; nearest metal Zn at 3.08 Å", "moved_from_there_Å": 0.19, "initial-state_shift_in_r²SCAN_eV": 0.51, "of_which_the_change_from_the_perfect_film_eV": 0.63, "shift_with_the_hole_eV": {"r²SCAN": 0.46, "LAK": 0.48, "HSE06": 0.51}}], "other_atoms_within_4_Å": {"columns": "the atom (and its neighbours), its distance from the defect in Å, its initial-state shift in r²SCAN, and the change in that from the perfect film, in eV", "rows": ["O 84 (InGaZn2, was GaZn3) 2.18 0.11 0.37", "In 16 (5 O) 2.33 0.43 0.16", "Zn 53 (4 O) 2.52 -0.06 0.29", "Ga 35 (4 O) 2.89 0.35 0.45", "O 126 (In3) 2.94 -0.11 0.31", "O 162 (InGaZn) 2.94 0.65 0.49", "O 110 (InGa2) 3.10 0.25 0.13", "O 100 (InZn2) 3.14 -0.63 0.13", "O 153 (In2Ga) 3.16 0.01 0.17", "Ga 45 (5 O) 3.17 0.45 0.12", "O 131 (In3Ga) 3.28 0.14 -0.11", "O 148 (In2Zn2) 3.37 0.70 0.12", "O 82 (In2Zn2) 3.48 -0.36 0.07", "O 146 (In2Ga2) 3.52 0.37 0.23", "In 20 (5 O) 3.59 0.17 0.07", "O 75 (In3) 3.59 -0.09 0.29", "In 23 (6 O) 3.64 0.14 0.17", "In 14 (5 O) 3.79 0.05 0.12"]}, "initial-state_shifts_in_r²SCAN_of_the_cell's_95_O": {"mean_change_from_the_perfect_film_of_the_12_within_4_Å_eV": 0.25, "greatest_eV": {"here": 1.31, "at_the_same_sites_in_the_perfect_film": 1.13}, "number_over_+0.8_eV": {"here": 4, "at_the_same_sites_in_the_perfect_film": 1}}, "rough_addition_to_the_shifts_beside_the_defect_if_it_were_alone,_with_no_background_or_free_carriers,_as_a_point_charge_in_the_film's_calculated_static_permittivity_eV": 0.39, "mean_seconds_for_one_hole_on_16_vCPUs,_with_the_last_two_starting_from_r²SCAN's_orbitals": {"the start in PBEsol": 248, "r²SCAN": 379, "LAK": 481, "HSE06": 2644}, "run_times": ["r²SCAN ground state, with core levels and field gradients, in VASP, 2 runs (167 to 168 atoms): 925 to 1,881 s each on 16 vCPUs (AMD EPYC, Intel Xeon).", "single points with a core hole in r²SCAN, then LAK, then HSE06, in VASP, 2 runs (167 atoms): 3,624 to 3,883 s each on 16 vCPUs (AMD EPYC).", "LAK ground state, with core levels and field gradients, in VASP (167 atoms): 694 s on 16 vCPUs (Intel Xeon).", "HSE06 ground state, with core levels and field gradients, in VASP (167 atoms): 4,413 s on 16 vCPUs (AMD EPYC)."]}